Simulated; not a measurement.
{"title": "Infrared bands before and after a step. First ligand exchange, on α-cristobalite SiO₂(101) with 4.9 single silanols per nm²: RuCpEt(CO)₂ binds at O–H and loses Et as C₂H₆", "sort": "first ligand exchange", "process": "Steps of this sort occur in a precursor's half-cycle of atomic layer deposition. These molecules and this surface are one of many combinations that were calculated for comparison, and need not be a working process.", "equation": "O–H* + RuCpEt(CO)₂ → O–Ru(C₅H₅)(CO)₂* + C₂H₆", "notation": "A star marks what is bound to the surface. Cp is cyclopentadienyl, Et is ethyl and CO is carbonyl.", "surface": "α-cristobalite SiO₂(101) with 4.9 single silanols per nm²", "molecules": ["RuCpEt(CO)₂, dicarbonyl(cyclopentadienyl)(ethyl)ruthenium", "C₂H₆, ethane"], "method": {"structures": "The slab was cut from the bulk crystal, with two sheets of tetrahedra. Its lowest layers are held at the bulk's places, and their cut bonds are capped with H. Its top was annealed with the learned potential PET-MAD-S 1.6, and r²SCAN+rVV10 then chose among several forms. The cell has r²SCAN+rVV10's own lattice constants. A learned potential (or in a few steps a rule) proposed the step's product, and r²SCAN+rVV10 in our DFT code relaxed it and the surface before the step. Lower forms may exist. The periodic cell is 12.86 by 12.86 Å at 99°, with about 10 Å of vacuum along z. For this record each method relaxed all but the 40 held atoms again, in that same cell, by our quasi-Newton optimiser on VASP's forces, to 0.015 eV/Å unless a doubt says otherwise.", "dft": "Plane-wave PAW DFT in VASP 6.6.1, with a cutoff of 520 eV, the Γ point alone, Gaussian smearing of 0.01 eV, a dipole correction, and no spin unless a note says so. A value is r²SCAN+rVV10's unless it names another method.", "vibrations": "Each method's force constants are from central differences of its forces, at ±0.03 Å, or ±0.015 Å for an H on C, N, O, F or another H. Only the atoms whose positions are listed move: the added and the reacting groups, some other groups whose bond to H the step stretches, shortens or turns, and some of the atoms that hold them. The others are held in place, and atoms that a translation of the slab relates share their constants.", "bands": "A band gathers nearby modes with one assignment, and gives their summed intensity and their mean wavenumber, weighted by the intensities of r²SCAN+rVV10's modes. Another method's modes, and those with every moving H replaced by D, are matched by overlap, and left out where that is poor. Modes under 300 cm⁻¹ aren't given, nor the slab's own, nor most that are dark because like groups move out of phase. A band's coupling is the kinetic energy that the held neighbours would have as free masses, as a share of its own. It's stated from 4%, where the band is less sure, and the band is left out from 8%, or from 30% for a ligand's own motion. Some that are given still lie among the slab's own phonons, and would mix with them.", "assignments": "Our code makes the assignments, by each bond's share of the potential energy and the bends' kinetic energies. Shares are rough for bends, and for bonds in a ring or a bridge, so a name with a share under half is unsure too. “On” lists a group's bonded neighbours, and a dash says nothing of a bond's order. Symmetric and antisymmetric compare a bridge's bonds to like atoms, and otherwise the like bonds of the atom that is named first. A skeletal bend changes the directions of the named atom's bonds to heavy atoms. Its share is scaled down above 1100 cm⁻¹, where such motion is mostly recoil. A group is called hydrogen-bonded if its H points towards a C, N, O or F within 2.2 Å, and weakly so within 2.6 Å. Those limits are 2.3 and 2.9 Å for a heavier chalcogen or halogen, and 1.8 and 2.05 Å for a hydride. A force constant is the Cartesian one between the bond's two atoms, along the bond, and not a valence one.", "intensities": "An intensity is the usual double-harmonic one, per mole of cells, for only the named directions of the field. The normal one is from the slope of the whole cell's dipole, so it includes the slab's screening, and is that for a field in the vacuum. That slope is found from the forces in fields of ±0.1 V/Å in PBEsol, and otherwise from the displacements. The in-plane one sums both directions, from PBEsol's Born charges by perturbation theory, with no dipole correction. These are rough on so few k-points, and what their sum misses zero by is taken off the slab's own heavy atoms.", "anharmonicity": "“With anharmonicity” is an estimate for stretches of H, which takes each bond as a Morse oscillator whose exponent is from DFT's forces at ±0.06 Å, with one exponent for all of a carbon's H. It's rough for hydrogen-bonded groups."}, "known_errors": ["Against 27 measured bands of groups on oxides and nitrides, mostly as powders or films, r²SCAN+rVV10's wavenumbers (with anharmonicity for stretches of H, and otherwise harmonic) are a median 1.5% off, or 27 cm⁻¹, with 11 too high. 25 are within 6%, and the worst is 9% off. Of 24 differences of 20 cm⁻¹ or more between like bands, 19 have the right sign, and their median error is 60%. 2 more measured bands couldn't be matched with a calculated one. 1 hadn't finished, and couldn't turn the verdict. That missed our marks, which were a median of 2.5%, nine in ten within 6%, four signs in five, and differences to 50%.", "Intensities weren't checked on surfaces. In 21 measured bands of 8 small gases, r²SCAN+rVV10's are a median 18% off, and lie between 0.7 and 1.6 times the measured ones, which are themselves unsure by 10 to 20%.", "The former's intensities of over 10 km/mol changed by a median of under 1% (at most 87%).", "The former's intensities of over 10 km/mol changed by a median 3% (at most 25%).", "Wavenumbers are unscaled, and are for this one structure at rest, with its periodic images moving in phase. Overtones, Fermi resonances, line widths, temperature, other conformers and sites, and coupling to groups that are held are all left out."], "before_the_step": {"moving_atoms": "Si₇H₇O₇", "modes_given": "21 of 63", "bands": [{"assignment": "O–H stretch of weakly hydrogen-bonded OH on Si", "at": "O105 O106 O107", "modes": 3, "harmonic_per_cm": {"r²SCAN+rVV10": 3773, "rev-vdW-DF2": 3622, "PBEsol": 3589}, "with_anharmonicity_per_cm": 3582, "harmonic_with_D_per_cm": 2747, "bond_Å": {"r²SCAN+rVV10": 0.964, "rev-vdW-DF2": 0.976, "PBEsol": 0.979}, "force_constant_eV_per_Å2": 48.9, "hydrogen_bond": "2.55 Å from H to O"}, {"assignment": "O–H stretch of weakly hydrogen-bonded OH on Si", "at": "O97 O98 O99 O100", "modes": 4, "harmonic_per_cm": {"r²SCAN+rVV10": 3696, "rev-vdW-DF2": 3538, "PBEsol": 3490}, "with_anharmonicity_per_cm": 3498, "harmonic_with_D_per_cm": 2692, "bond_Å": {"r²SCAN+rVV10": 0.968, "rev-vdW-DF2": 0.981, "PBEsol": 0.985}, "force_constant_eV_per_Å2": 47.1, "hydrogen_bond": "2.30 Å from H to O"}, {"assignment": "bend of OH on Si", "at": "O97 O98 O99 O100", "share_percent": 61, "mixed_with": "Si–O stretch of OH on Si (21%); motion of the slab's own bonds (17%)", "modes": 4, "harmonic_per_cm": {"r²SCAN+rVV10": 984, "rev-vdW-DF2": 977, "PBEsol": 992}, "range_per_cm": [980, 985], "normal_intensity_km_per_mol": {"r²SCAN+rVV10": 6.4, "rev-vdW-DF2": 44, "PBEsol": 50}}, {"assignment": "Si–O stretch of OH on Si", "at": "O97 O98 O99 O100 O105 O106 O107", "share_percent": 56, "mixed_with": "bend of OH on Si (25%); motion of the slab's own bonds (19%)", "modes": 10, "harmonic_per_cm": {"r²SCAN+rVV10": 922, "rev-vdW-DF2": 902, "PBEsol": 913}, "range_per_cm": [888, 957], "by_field_per_cm": {"normal": 935, "in_plane": 912}, "harmonic_with_D_per_cm": 879, "bond_Å": {"r²SCAN+rVV10": 1.63, "rev-vdW-DF2": 1.645, "PBEsol": 1.642}, "force_constant_eV_per_Å2": 26.3}], "strongest_left_out_for_their_coupling": ["torsion of OH on Si"], "agreement": "rev-vdW-DF2's wavenumbers lie a mean 2.8% below r²SCAN+rVV10's, and it agrees on the order of 2 of 2 pairs of bands 20 to 200 cm⁻¹ apart. PBEsol's wavenumbers lie a mean 2.7% below r²SCAN+rVV10's, and it agrees on the order of 2 of 2 pairs of bands 20 to 200 cm⁻¹ apart."}, "after_the_step": {"moving_atoms": "RuSi₇C₇H₁₁O₉", "modes_given": "52 of 105", "bands": [{"assignment": "O–H stretch of weakly hydrogen-bonded OH on Si", "at": "O105", "modes": 1, "harmonic_per_cm": {"r²SCAN+rVV10": 3824, "rev-vdW-DF2": 3693, "PBEsol": 3686}, "with_anharmonicity_per_cm": 3636, "harmonic_with_D_per_cm": 2784, "bond_Å": {"r²SCAN+rVV10": 0.961, "rev-vdW-DF2": 0.971, "PBEsol": 0.973}, "force_constant_eV_per_Å2": 50.0, "hydrogen_bond": "2.29 Å from H to O"}, {"assignment": "O–H stretch of OH on Si", "at": "O107", "modes": 1, "harmonic_per_cm": {"r²SCAN+rVV10": 3793, "rev-vdW-DF2": 3655, "PBEsol": 3682}, "with_anharmonicity_per_cm": 3606, "harmonic_with_D_per_cm": 2762, "bond_Å": {"r²SCAN+rVV10": 0.963, "rev-vdW-DF2": 0.975, "PBEsol": 0.974}, "force_constant_eV_per_Å2": 49.2}, {"assignment": "O–H stretch of weakly hydrogen-bonded OH on Si", "at": "O97 O99", "modes": 2, "harmonic_per_cm": {"r²SCAN+rVV10": 3748, "rev-vdW-DF2": 3607, "PBEsol": 3589}, "range_per_cm": [3743, 3753], "with_anharmonicity_per_cm": 3554, "harmonic_with_D_per_cm": 2730, "bond_Å": {"r²SCAN+rVV10": 0.965, "rev-vdW-DF2": 0.977, "PBEsol": 0.979}, "force_constant_eV_per_Å2": 48.4, "hydrogen_bond": "2.45 Å from H to O"}, {"assignment": "O–H stretch of hydrogen-bonded OH on Si", "at": "O100", "modes": 1, "harmonic_per_cm": {"r²SCAN+rVV10": 3625, "rev-vdW-DF2": 3459, "PBEsol": 3391}, "with_anharmonicity_per_cm": 3418, "harmonic_with_D_per_cm": 2641, "bond_Å": {"r²SCAN+rVV10": 0.972, "rev-vdW-DF2": 0.985, "PBEsol": 0.99}, "force_constant_eV_per_Å2": 45.4, "hydrogen_bond": "2.18 Å from H to O"}, {"assignment": "O–H stretch of hydrogen-bonded OH on Si", "at": "O106", "modes": 1, "harmonic_per_cm": {"r²SCAN+rVV10": 3471, "rev-vdW-DF2": 3304, "PBEsol": 3216}, "with_anharmonicity_per_cm": 3240, "harmonic_with_D_per_cm": 2531, "bond_Å": {"r²SCAN+rVV10": 0.98, "rev-vdW-DF2": 0.993, "PBEsol": 0.999}, "force_constant_eV_per_Å2": 42.2, "hydrogen_bond": "2.02 Å from H to O"}, {"assignment": "C–H stretch of CH on two C and Ru", "at": "C114 C115 C116 C117 C118", "modes": 5, "harmonic_per_cm": {"r²SCAN+rVV10": 3238, "rev-vdW-DF2": 3157, "PBEsol": 3157}, "range_per_cm": [3218, 3245], "by_field_per_cm": {"normal": 3242, "in_plane": 3237}, "with_anharmonicity_per_cm": 3114, "harmonic_with_D_per_cm": 2403, "normal_intensity_km_per_mol": {"r²SCAN+rVV10": 7.7, "rev-vdW-DF2": 6.9, "PBEsol": 10}, "in_plane_intensity_km_per_mol": {"PBEsol": 49}, "bond_Å": {"r²SCAN+rVV10": 1.08, "rev-vdW-DF2": 1.089, "PBEsol": 1.091}, "force_constant_eV_per_Å2": 34.3}, {"assignment": "C–O stretch of CO on Ru", "at": "O134", "modes": 1, "harmonic_per_cm": {"r²SCAN+rVV10": 2098, "rev-vdW-DF2": 2038, "PBEsol": 2063}, "harmonic_with_D_per_cm": 2098, "normal_intensity_km_per_mol": {"r²SCAN+rVV10": 0.1, "rev-vdW-DF2": 0.4, "PBEsol": 0.0}, "bond_Å": {"r²SCAN+rVV10": 1.148, "rev-vdW-DF2": 1.157, "PBEsol": 1.155}, "force_constant_eV_per_Å2": 102.3}, {"assignment": "C–O stretch of CO on Ru", "at": "O132", "modes": 1, "harmonic_per_cm": {"r²SCAN+rVV10": 2035, "rev-vdW-DF2": 1978, "PBEsol": 1995}, "harmonic_with_D_per_cm": 2035, "bond_Å": {"r²SCAN+rVV10": 1.151, "rev-vdW-DF2": 1.16, "PBEsol": 1.16}, "force_constant_eV_per_Å2": 100.0}, {"assignment": "bend of CH on two C and Ru", "at": "C114 C115 C116 C117 C118", "share_percent": 56, "mixed_with": "C–C stretch of CH on two C and Ru (36%)", "modes": 2, "harmonic_per_cm": {"r²SCAN+rVV10": 1449, "rev-vdW-DF2": 1410, "PBEsol": 1408}, "normal_intensity_km_per_mol": {"r²SCAN+rVV10": 6.3, "rev-vdW-DF2": 6.2, "PBEsol": 7.2}, "in_plane_intensity_km_per_mol": {"PBEsol": 15}}, {"assignment": "C–C stretch of CH on two C and Ru", "at": "C115 C116 C117 C118", "share_percent": 66, "mixed_with": "bend of CH on two C and Ru (23%)", "modes": 2, "harmonic_per_cm": {"r²SCAN+rVV10": 1377, "rev-vdW-DF2": 1345, "PBEsol": 1354}, "harmonic_with_D_per_cm": 1331, "normal_intensity_km_per_mol": {"r²SCAN+rVV10": 0.5, "rev-vdW-DF2": 0.4, "PBEsol": 0.4}, "in_plane_intensity_km_per_mol": {"PBEsol": 5.6}, "bond_Å": {"r²SCAN+rVV10": 1.427, "rev-vdW-DF2": 1.433, "PBEsol": 1.431}, "force_constant_eV_per_Å2": 27.7}, {"assignment": "bend of CH on two C and Ru", "at": "C114 C115 C116 C117 C118", "modes": 1, "harmonic_per_cm": {"r²SCAN+rVV10": 1279, "rev-vdW-DF2": 1241, "PBEsol": 1225}, "harmonic_with_D_per_cm": 1003, "normal_intensity_km_per_mol": {"r²SCAN+rVV10": 0.0, "rev-vdW-DF2": 0.0, "PBEsol": 0.0}, "in_plane_intensity_km_per_mol": {"PBEsol": 0.5}}, {"assignment": "C–C stretch of CH on two C and Ru", "at": "C115 C116 C117 C118", "share_percent": 64, "modes": 1, "harmonic_per_cm": {"r²SCAN+rVV10": 1130, "rev-vdW-DF2": 1105, "PBEsol": 1115}, "harmonic_with_D_per_cm": 1070, "normal_intensity_km_per_mol": {"r²SCAN+rVV10": 0.9, "rev-vdW-DF2": 1.4, "PBEsol": 2.5}, "in_plane_intensity_km_per_mol": {"PBEsol": 0.6}, "bond_Å": {"r²SCAN+rVV10": 1.426, "rev-vdW-DF2": 1.432, "PBEsol": 1.43}, "force_constant_eV_per_Å2": 28.0}, {"assignment": "bend of OH on Si", "at": "O106", "share_percent": 76, "modes": 1, "harmonic_per_cm": {"r²SCAN+rVV10": 1091, "rev-vdW-DF2": 1085, "PBEsol": 1099}, "harmonic_with_D_per_cm": 818}, {"assignment": "bend of CH on two C and Ru", "at": "C114 C115 C116 C117 C118", "share_percent": 71, "mixed_with": "C–C stretch of CH on two C and Ru (18%)", "modes": 2, "harmonic_per_cm": {"r²SCAN+rVV10": 1081, "rev-vdW-DF2": 1052, "PBEsol": 1044}, "range_per_cm": [1075, 1081]}, {"assignment": "bend of CH on two C and Ru", "at": "C114 C115 C116 C117 C118", "share_percent": 56, "mixed_with": "C–C stretch of CH on two C and Ru (33%)", "modes": 2, "harmonic_per_cm": {"r²SCAN+rVV10": 1021, "rev-vdW-DF2": 993, "PBEsol": 991}, "range_per_cm": [1016, 1030], "harmonic_with_D_per_cm": 784}, {"assignment": "bend of OH on Si", "at": "O100", "share_percent": 67, "modes": 1, "harmonic_per_cm": {"r²SCAN+rVV10": 1008, "rev-vdW-DF2": 1010, "PBEsol": 1029}, "harmonic_with_D_per_cm": 785}, {"assignment": "Si–O stretch of O on Ru and Si", "at": "O98", "share_percent": 79, "modes": 1, "harmonic_per_cm": {"r²SCAN+rVV10": 1002, "rev-vdW-DF2": 964, "PBEsol": 969}, "harmonic_with_D_per_cm": 1002, "bond_Å": {"r²SCAN+rVV10": 1.601, "rev-vdW-DF2": 1.615, "PBEsol": 1.615}, "force_constant_eV_per_Å2": 29.4}, {"assignment": "bend of CH on two C and Ru", "at": "C114 C115 C117 C118", "modes": 2, "harmonic_per_cm": {"r²SCAN+rVV10": 950, "rev-vdW-DF2": 920, "PBEsol": 921}, "range_per_cm": [938, 950], "harmonic_with_D_per_cm": 771}, {"assignment": "Si–O stretch of OH on Si", "at": "O97 O99 O100 O105 O106 O107", "share_percent": 61, "mixed_with": "motion of the slab's own bonds (20%); bend of OH on Si (16%)", "modes": 7, "harmonic_per_cm": {"r²SCAN+rVV10": 929, "rev-vdW-DF2": 908, "PBEsol": 913}, "range_per_cm": [899, 973], "by_field_per_cm": {"normal": 923, "in_plane": 932}, "harmonic_with_D_per_cm": 902, "bond_Å": {"r²SCAN+rVV10": 1.629, "rev-vdW-DF2": 1.643, "PBEsol": 1.638}, "force_constant_eV_per_Å2": 26.4}, {"assignment": "bend of OH on Si", "at": "O97 O99 O105 O107", "share_percent": 48, "mixed_with": "Si–O stretch of OH on Si (35%); motion of the slab's own bonds (17%)", "modes": 3, "harmonic_per_cm": {"r²SCAN+rVV10": 875, "rev-vdW-DF2": 856, "PBEsol": 862}, "range_per_cm": [869, 901], "by_field_per_cm": {"normal": 894, "in_plane": 875}}, {"assignment": "bend of CH on two C and Ru", "at": "C114 C115 C116 C117 C118", "share_percent": 74, "mixed_with": "skeletal bend at CH on two C and Ru (16%)", "modes": 5, "harmonic_per_cm": {"r²SCAN+rVV10": 834, "rev-vdW-DF2": 810, "PBEsol": 807}, "range_per_cm": [824, 876], "by_field_per_cm": {"normal": 845, "in_plane": 831}, "harmonic_with_D_per_cm": 679}, {"assignment": "skeletal bend at CH on two C and Ru", "at": "C114 C115", "share_percent": 60, "modes": 2, "harmonic_per_cm": {"r²SCAN+rVV10": 616, "rev-vdW-DF2": 592, "PBEsol": 601}, "harmonic_with_D_per_cm": 574}, {"assignment": "skeletal bend at C on O and Ru", "at": "C131 C133", "share_percent": 35, "mixed_with": "skeletal bend at Ru on seven C and O (26%); skeletal bend at CH on two C and Ru (24%)", "modes": 2, "harmonic_per_cm": {"r²SCAN+rVV10": 589, "rev-vdW-DF2": 566, "PBEsol": 578}, "range_per_cm": [579, 594], "by_field_per_cm": {"normal": 580, "in_plane": 593}, "harmonic_with_D_per_cm": 568}, {"assignment": "skeletal bend at C on O and Ru", "at": "C131 C133", "share_percent": 41, "mixed_with": "skeletal bend at Ru on seven C and O (30%); antisymmetric Ru–C stretch of C on O and Ru (18%)", "modes": 1, "harmonic_per_cm": {"r²SCAN+rVV10": 532, "rev-vdW-DF2": 515, "PBEsol": 532}, "harmonic_with_D_per_cm": 531, "normal_intensity_km_per_mol": {"r²SCAN+rVV10": 0.0, "rev-vdW-DF2": 0.4, "PBEsol": 0.2}}, {"assignment": "antisymmetric Ru–C stretch of C on O and Ru", "at": "C131 C133", "share_percent": 65, "modes": 1, "harmonic_per_cm": {"r²SCAN+rVV10": 503, "rev-vdW-DF2": 492, "PBEsol": 508}, "harmonic_with_D_per_cm": 498, "normal_intensity_km_per_mol": {"r²SCAN+rVV10": 1.0, "rev-vdW-DF2": 0.2, "PBEsol": 0.4}, "bond_Å": {"r²SCAN+rVV10": 1.863, "rev-vdW-DF2": 1.871, "PBEsol": 1.855}, "force_constant_eV_per_Å2": 12.4}, {"assignment": "symmetric Ru–C stretch of C on O and Ru", "at": "C131 C133", "share_percent": 78, "coupling_percent": 6, "modes": 1, "harmonic_per_cm": {"r²SCAN+rVV10": 494, "rev-vdW-DF2": 482, "PBEsol": 505}, "harmonic_with_D_per_cm": 492, "normal_intensity_km_per_mol": {"r²SCAN+rVV10": 0.0, "rev-vdW-DF2": 0.0, "PBEsol": 0.0}, "bond_Å": {"r²SCAN+rVV10": 1.868, "rev-vdW-DF2": 1.875, "PBEsol": 1.861}, "force_constant_eV_per_Å2": 12.3}, {"assignment": "skeletal bend at C on O and Ru", "at": "C131 C133", "share_percent": 57, "mixed_with": "skeletal bend at Ru on seven C and O (28%)", "modes": 1, "harmonic_per_cm": {"r²SCAN+rVV10": 453, "rev-vdW-DF2": 435, "PBEsol": 447}, "harmonic_with_D_per_cm": 452, "in_plane_intensity_km_per_mol": {"PBEsol": 0.3}}, {"assignment": "symmetric Ru–C stretch of CH on two C and Ru", "at": "C116 C117 C118", "share_percent": 62, "mixed_with": "skeletal bend at Ru on seven C and O (18%)", "coupling_percent": 6, "modes": 1, "harmonic_per_cm": {"r²SCAN+rVV10": 311, "rev-vdW-DF2": 304, "PBEsol": 313}, "harmonic_with_D_per_cm": 295, "bond_Å": {"r²SCAN+rVV10": 2.289, "rev-vdW-DF2": 2.292, "PBEsol": 2.272}, "force_constant_eV_per_Å2": 3.6}], "strongest_left_out_for_their_coupling": ["torsion of OH on Si", "Ru–O stretch of O on Ru and Si", "Ru–C stretch of CH on two C and Ru", "antisymmetric Ru–C stretch of CH on two C and Ru"], "agreement": "rev-vdW-DF2's wavenumbers lie a mean 2.9% below r²SCAN+rVV10's, and it agrees on the order of 65 of 65 pairs of bands 20 to 200 cm⁻¹ apart. PBEsol's wavenumbers lie a mean 2.1% below r²SCAN+rVV10's, and it agrees on the order of 65 of 65 pairs of bands 20 to 200 cm⁻¹ apart."}, "difference_spectrum": {"about": "r²SCAN+rVV10's harmonic spectrum of the moving groups alone, after the step less before, for a field along the normal, with Gaussian lines 20 cm⁻¹ wide at half height. These are its largest peaks above 1150 cm⁻¹ that come from the bands given, each as the km/mol of one line of the same height. A band that only shifts makes a loss beside a gain, though one of the two can be too low or too weak to be listed. Gases aren't included. Nor are any groups that were held, whose intensities can change by as much or more, as an adsorbate screens or turns them.", "peaks": [{"per_cm": 3824, "mostly": "O–H stretch of weakly hydrogen-bonded OH on Si"}, {"per_cm": 3795, "mostly": "O–H stretch of OH on Si"}, {"per_cm": 3773, "mostly": "O–H stretch of weakly hydrogen-bonded OH on Si"}, {"per_cm": 3748, "mostly": "O–H stretch of weakly hydrogen-bonded OH on Si"}, {"per_cm": 3696, "mostly": "O–H stretch of weakly hydrogen-bonded OH on Si"}, {"per_cm": 3625, "mostly": "O–H stretch of hydrogen-bonded OH on Si"}, {"per_cm": 3471, "mostly": "O–H stretch of hydrogen-bonded OH on Si"}, {"per_cm": 3244, "gain": 6.5, "mostly": "C–H stretch of CH on two C and Ru"}, {"per_cm": 2035, "mostly": "C–O stretch of CO on Ru"}, {"per_cm": 1450, "mostly": "bend of CH on two C and Ru"}], "held_groups": "By PBEsol's forces in fields of ±0.1 V/Å, and with each bond as a local mode, the held bonds' stretches' summed normal intensity goes from 2 to 1 km/mol for 1 O–H."}, "run_times": ["r²SCAN+rVV10 relaxation in VASP, after a rough warm-up in PBEsol, 2 runs (112 to 126 atoms): 509 to 3,584 s each on 32 vCPUs (AMD EPYC).", "r²SCAN+rVV10 force constants and dipole derivatives by finite differences in VASP, after a rough warm-up in PBEsol, 16 runs (112 to 126 atoms): 931 to 8,403 s each on 32 vCPUs (AMD EPYC, Intel Xeon).", "rev-vdW-DF2 relaxation in VASP, after a rough warm-up in PBEsol, 2 runs (112 to 126 atoms): 1,349 to 3,942 s each on 16 vCPUs (AMD EPYC).", "rev-vdW-DF2 force constants and dipole derivatives by finite differences in VASP, after a rough warm-up in PBEsol, 12 runs (112 to 126 atoms): 891 to 10,063 s each on 16 vCPUs (AMD EPYC, Intel Xeon).", "PBEsol relaxation in VASP, after a rough warm-up in PBEsol, 2 runs (112 to 126 atoms): 649 to 2,435 s each on 16 vCPUs (AMD EPYC).", "PBEsol force constants and dipole derivatives by finite differences in VASP, after a rough warm-up in PBEsol, 12 runs (112 to 126 atoms): 567 to 5,312 s each on 16 vCPUs (AMD EPYC).", "PBEsol Born charges by perturbation theory in VASP, after a rough warm-up in PBEsol, 2 runs (112 to 126 atoms): 1,701 to 1,931 s each on 16 vCPUs (AMD EPYC).", "PBEsol forces in two fields along the normal in VASP, after a rough warm-up in PBEsol, 2 runs (112 to 126 atoms): 276 to 642 s each on 16 vCPUs (AMD EPYC)."]}